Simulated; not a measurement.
{"formula": "Ba2InGaO5", "space_group": "Imma", "property": "point defect", "of": {"defect": "In on Ba's site"}, "method": {"name": "r²SCAN supercell at one k-point, searched from several starting structures in PBEsol, corrected for its size, and set against HSE06's band edges", "program": "VASP 6.6.1, with our DFT code for the band edges and the permittivity, and pydefect 0.10.1 for the correction", "known_error": "This sort of defect wasn't checked systematically, but donors' levels deeper than 0.1 eV were 0.4 eV from measured ones on average, and anion vacancies' 0.6 eV; formation energies were 0.5 eV off for Schottky and Frenkel pairs, nearly all in halides, and a like calculation of neutral oxygen vacancies was 0.8 eV off."}, "notes": ["Charges from +1 to −1 were calculated, in a supercell of 90 atoms whose images lie 12.2 Å apart. There, at one mean-value k-point, away from Γ, VASP relaxed eleven defect structures with PBEsol, and then, with r²SCAN, the best at each charge that the defect held. A relaxation stops, often at its first step in the second functional, once it is predicted to gain under 4 meV more in the first or 8 meV in the second, and that gain is counted. One that runs out of steps may have up to 50 meV left. The size correction (after Kumagai and Oba) uses a static permittivity of 14.2 to 20.0 by axis.", "The remaining notes are on the crystal's structure and ground state.", "The gap of an oxide of Zn, Cd, In or tetravalent Sn in r²SCAN is often half the real one."], "caution": "Some of these results are doubtful; see the notes after them.", "structure": {"cell": {"a": 5.939, "b": 15.535, "c": 6.136}, "sites": [["Ba", "8h", 0, 0.1191, 0.5057], ["In", "4a", 0, 0, 0], ["Ga", "4e", 0, 0.25, 0.0651], ["O", "4c", 0.25, 0.25, 0.25], ["O", "8g", 0.25, 0.0113, 0.25], ["O", "8h", 0, 0.1459, 0.9296]], "relaxed_in": "r²SCAN", "starting_structure": "a calculated one from the Materials Project"}, "values": {"host_band_gap_eV": 2.91, "stable_charges": null, "transition_levels": [{"charges": "+1/0", "above_valence_band_eV": null, "below_conduction_band_eV": null}, {"charges": "0/-1", "above_valence_band_eV": null, "below_conduction_band_eV": null}], "formation_energy_with_fermi_level_at_valence_band_top_eV": {"+1": -0.46, "0": null, "-1": 3.8}, "formation_energy_with_fermi_level_in_mid_gap_eV": null, "growth_for_these_energies": {"favours_the_defect": "most", "chemical_potentials_from_elements_at_0_K_eV": {"In": -0.03, "Ba": -2.95}, "in_equilibrium_with": ["solid Ba₃Ga₄O₉ from the Materials Project", "solid InO from Alexandria", "solid In₂O₃ from the Materials Project"]}, "opposite_growth": {"chemical_potentials_from_elements_at_0_K_eV": {"In": -3.33, "Ba": -4.43}, "in_equilibrium_with": ["O₂ gas at 1000 K and 1 bar", "solid Ba₄Ga₂O₇ from the Materials Project", "solid Ba₃In₂O₆ from the Materials Project"], "adds_to_formation_energy_eV": 1.81}, "unpaired_electrons": {"+1": 0, "0": 1, "-1": 0}}, "ground_state": {"method": "r²SCAN", "program": "our DFT code", "energy_above_hull_meV_per_atom": 0, "magnetic_order": "none"}, "notes_on_the_results": {"notes": ["Aligned by the mean electrostatic potential, HSE06's valence-band top lies 0.60 eV below r²SCAN's, and its conduction-band bottom 0.23 eV above r²SCAN's, whose gap is 2.08 eV with the supercell's settings. Unless it is said below, a deep level stays put while those edges move, so its depth changes by that edge's shift.", "The charges' crossing (+1/−1) lies 2.13 eV above the valence-band top.", "At a charge of +1, it has 5 O at 2.19 to 2.24 Å, where Ba had 9 O at 2.63 to 3.02 Å (of which 4 O are now 3.27 to 3.62 Å away), and lies 0.7 Å off the site. At a charge of −1, it has 6 O at 2.51 to 3.13 Å, where Ba had 9 O at 2.63 to 3.02 Å (of which 3 O are now 3.25 to 3.39 Å away), and lies 0.3 Å off the site. At a charge of 0 the defect has the localised electron. 45% of its orbital is on one In, with 27% in all on three O nearby. The In's 5 bonds to O, of 2.19 to 2.24 Å, lengthen by between 0.12 and 0.24 Å. The In moves 0.25 Å relative to those neighbours.", "The following capture's numbers are only for information, and aren't settled, since the energy of one of its two charges isn't. At a charge of 0 the defect can capture a hole from the valence-band top, which frees 1.78 eV. The atoms then move, by 3.6 amu^½ Å in mass-weighted distance, and give 1.15 eV to phonons, so the emission peaks at 0.64 eV. Of that relaxation, 0.34 eV is the correction for the cell's size, mostly for the ions' polarisation beyond it. The motion and its forces are only those within the cell. By the forces that set off that motion, the phonons' mean energy is 40 meV, and so the Huang–Rhys factor is 29. That makes the band 0.50 eV wide at half its height in the cold, and 0.63 eV at 300 K. The two states' parabolas cross 0.09 eV up, which is the classical barrier to capture without light. Any error in HSE06's gap passes into these energies.", "At a charge of 0 the electron is loosely trapped. In our tests such ones came out up to 1.1 eV deeper than in HSE06, so that charge's energy and levels aren't settled. That charge may be the lowest in mid-gap, so the energy there isn't settled.", "These numbers aren't settled, and are only for information. The charges that came out stable are +1, 0 and −1. With the Fermi level at the valence-band top, the formation energy came out at 1.32 eV at a charge of 0. A localised carrier's energy is from an orbital of the distorted cell without it, and moves with its band edge from r²SCAN to HSE06. Counted from the valence-band top, the runs put the level (+1/0) at 1.78 eV and the level (0/−1) at 2.48 eV. In mid-gap the formation energy came out at 0.99 eV.", "O₂ is taken as no richer than at 1000 K and 1 bar, and all else is at 0 K. With the Fermi level less than 0.46 eV above the valence-band top its energy is below zero, so it would form until it had pushed the Fermi level back.", "Only the nearest neighbours are listed, so longer bonds may be left out. HSE06 often makes so wide a gap too narrow, by a few tenths of an eV or, in the widest, by over 2 eV, so levels may lie further from one edge or both than is given, and one just inside the true gap may be missed. The edges' error also passes into the formation energies of charged states, and of those with a shallow or localised carrier.", "The remaining notes are on the crystal's structure and ground state.", "The crystal's relaxation began in space group Ima2 with 18 atoms in the primitive cell, and ended within 0.03 Å of the higher symmetry of space group Imma."]}, "run_times": {"this_property": ["Our DFT code, r²SCAN single point, 2 runs (18 atoms): 20 s (32 k-points) and 43 s (144 k-points) on 4 vCPUs (AMD EPYC).", "Our DFT code, HSE06 single point (18 atoms, 32 k-points): 62 s on 16 vCPUs (AMD EPYC).", "Our DFT code, r²SCAN single point with band energies (18 atoms, 64 k-points, bands at 4 k-points): 27 s on 4 vCPUs (AMD EPYC).", "Our DFT code, r²SCAN DFPT Γ-point phonons, permittivity and Born charges with their ground state (18 atoms, 64 k-points, further k-points of its own for the field's response): 2.1 min on 16 vCPUs (Intel Xeon).", "pydefect, finite-size charge corrections, 15 runs: 2 to 4 s each on 4 vCPUs, summing to 40 s.", "Its runs, timed or not, include those on the perfect crystal, and any on an element, but not those behind its hull of competing phases."]}}